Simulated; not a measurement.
{"material": "amorphous Y₀.₈Be₀.₂O₁.₄ on Si", "family": "amorphous insulators on silicon, germanium and other cubic channels", "design": {"channel": "Si", "host": "Y", "guest": "Be", "share": 0.2, "nitrogen": 0}, "what": "one periodic stack of amorphous Y₀.₈Be₀.₂O₁.₄ and Si(001), with two interfaces", "formula": "Be10Y40O86Si88", "method": "A stack is periodic, with two abrupt interfaces on Si(001), and has no native oxide, interlayer, hydrogen or fixed charge. The insulator has just enough extra anions to take the electrons of the faces' cut bonds. The insulator was melted and quenched between the faces by the learned potential PET-MAD, with every mass set to 25 u, under restraints that keep the channel whole, its back bonds free of anions, the anions apart and the film unpolarised. Then r²SCAN relaxed it for up to about eight steps at one k-point, with the channel's inner planes held, and lined up the two sides by the potentials at their atoms. The insulator's edges are medians over 6 cells of the glass alone, which PET-MAD quenched and r²SCAN relaxed. They are from PBE0 with 1/ε∞ of exact exchange, in one snapshot of PET-MAD's zero-point and 300 K vibrations. The channel's edges are HSE06's at r²SCAN's lattice, with the valence edge raised as spin–orbit coupling raises r²SCAN's. The code is our DFT code, but for the channel's lattice and spin–orbit shift and the glass's ε∞, which are VASP's.", "check_against_measurements": {"summary": "This method failed its check, against internal photoemission from one group on 12 channels and photoemission from seven groups on silicon. Between channels, a change in the insulator's conduction edge over the channel's valence edge was 0.68 eV off (root mean square), where 0.5 was allowed and predicting no change gives 0.70. A change of insulator was 0.69 eV off for electrons, against 0.64, and 0.87 for holes, against 0.92. Without silica, both were about twice as far off as predicting no change. Against internal photoemission, the conduction edges of insulators other than silica lay 0.5 eV too low on silicon, on average, and 0.5 eV too high on germanium. Barriers for holes were 0.7 eV too high on average, and Al₂O₃'s and HfO₂'s on silicon 0.9 to 2.3 eV too high. Nine of the alloy channels weren't compared, SiGe among them. The channel's gap, which the barrier for electrons subtracts, is unchecked, as are the density, the permittivity and the bonds.", "properties": {}}, "caveats": ["The potential feels no long-range field, and it sets where the ions near the interface end up, and so the interface's dipole. Melting eight pairs again in r²SCAN moved their mean barriers by up to 0.7 eV, and the standard errors leave that out.", "A stack has a gap if r²SCAN gives it over 0.3 eV at its one k-point. The others are averaged in, and the mean is unsound if they are the majority.", "By our own rule, a cell is partly crystallised if its cations' strongest Bragg peak is over half a perfect crystal's. Glassy ones have 0.15 to 0.4 of it, and some lie between.", "The hybrid's gaps of these glasses can miss those of real films by about 2 eV either way. Silica's is 9.9 eV against a measured 8.9 (Afanas'ev and Stesmans, 2000)."], "against_photoemission": "This very pair wasn't compared. In the check's Y₂O₃ on Si, the insulator's conduction edge over the channel's valence edge is 0.13 eV below the median of 2 series of measurements (whose values span 0.4 eV), and the barrier for holes is 0.14 eV below the median of 2 series of measurements (whose values span 0.8 eV). This design may miss by another amount.", "this_stack": {"electron_barrier_ev": 2.242, "hole_barrier_ev": 2.666, "r2scan_gap_at_one_k_point_ev": 1.181}, "mean_of_all_stacks": {"electron_barrier_ev": 2.03, "hole_barrier_ev": 2.875, "percent_with_a_gap": 90.0}, "partly_crystallised": false, "strongest_bragg_peak_of_the_cations": 0.156, "mean_atom_of_the_channel_faces": {"bonds_to_insulator_anions": 2.0, "bonds_to_insulator_cations": 0.0, "bonds_along_the_face": 0.0, "share_with_under_four_bonds": 0.0}, "largest_force_left_ev_angstrom": 0.055, "quench_ps": 13.8, "structure_from_learned_potential": {"lattice_angstrom": [[10.88, 0.0, 0.0], [0.0, 10.88, 0.0], [0.0, 0.0, 32.187]], "sites_fractional": [["Si", 0.9879, 0.9785, 0.4238], ["Si", 0.2842, 0.2709, 0.4211], ["Si", 0.024, 0.5302, 0.42], ["Si", 0.2286, 0.7374, 0.4237], ["Si", 0.5315, 0.0302, 0.4275], ["Si", 0.7418, 0.2335, 0.4184], ["Si", 0.4876, 0.4793, 0.4244], ["Si", 0.7861, 0.7633, 0.4323], ["Si", 0.1319, 0.3777, 0.3811], ["Si", 0.3885, 0.1258, 0.3802], ["Si", 0.125, 0.8736, 0.3792], ["Si", 0.3774, 0.6264, 0.3842], ["Si", 0.6255, 0.3753, 0.3795], ["Si", 0.8817, 0.1197, 0.3796], ["Si", 0.6316, 0.8706, 0.3888], ["Si", 0.8775, 0.6332, 0.3806], ["Si", 0.0033, 0.2521, 0.3387], ["Si", 0.2537, 0.0022, 0.3391], ["Si", 0.0002, 0.7525, 0.3367], ["Si", 0.2547, 0.5048, 0.3387], ["Si", 0.5034, 0.2521, 0.3365], ["Si", 0.7483, 0.9948, 0.34], ["Si", 0.5031, 0.7531, 0.3419], ["Si", 0.7528, 0.5025, 0.339], ["Si", 0.125, 0.125, 0.2958], ["Si", 0.375, 0.375, 0.2958], ["Si", 0.125, 0.625, 0.2958], ["Si", 0.375, 0.875, 0.2958], ["Si", 0.625, 0.125, 0.2958], ["Si", 0.875, 0.375, 0.2958], ["Si", 0.625, 0.625, 0.2958], ["Si", 0.875, 0.875, 0.2958], ["Si", 0.0, 0.0, 0.2535], ["Si", 0.25, 0.25, 0.2535], ["Si", 0.0, 0.5, 0.2535], ["Si", 0.25, 0.75, 0.2535], ["Si", 0.5, 0.0, 0.2535], ["Si", 0.75, 0.25, 0.2535], ["Si", 0.5, 0.5, 0.2535], ["Si", 0.75, 0.75, 0.2535], ["Si", 0.125, 0.375, 0.2113], ["Si", 0.375, 0.125, 0.2113], ["Si", 0.125, 0.875, 0.2113], ["Si", 0.375, 0.625, 0.2113], ["Si", 0.625, 0.375, 0.2113], ["Si", 0.875, 0.125, 0.2113], ["Si", 0.625, 0.875, 0.2113], ["Si", 0.875, 0.625, 0.2113], ["Si", 0.0, 0.25, 0.169], ["Si", 0.25, 0.0, 0.169], ["Si", 0.0, 0.75, 0.169], ["Si", 0.25, 0.5, 0.169], ["Si", 0.5, 0.25, 0.169], ["Si", 0.75, 0.0, 0.169], ["Si", 0.5, 0.75, 0.169], ["Si", 0.75, 0.5, 0.169], ["Si", 0.125, 0.125, 0.1268], ["Si", 0.375, 0.375, 0.1268], ["Si", 0.125, 0.625, 0.1268], ["Si", 0.375, 0.875, 0.1268], ["Si", 0.625, 0.125, 0.1268], ["Si", 0.875, 0.375, 0.1268], ["Si", 0.625, 0.625, 0.1268], ["Si", 0.875, 0.875, 0.1268], ["Si", 0.002, 0.9981, 0.0833], ["Si", 0.2524, 0.2476, 0.0824], ["Si", 0.0021, 0.4963, 0.0854], ["Si", 0.2492, 0.7504, 0.0833], ["Si", 0.5004, 0.0019, 0.0842], ["Si", 0.7472, 0.2526, 0.0867], ["Si", 0.4991, 0.5005, 0.0826], ["Si", 0.7492, 0.7503, 0.083], ["Si", 0.1234, 0.3726, 0.0411], ["Si", 0.3813, 0.1249, 0.0389], ["Si", 0.1267, 0.874, 0.0385], ["Si", 0.3752, 0.6286, 0.0393], ["Si", 0.623, 0.367, 0.0419], ["Si", 0.8728, 0.132, 0.0456], ["Si", 0.627, 0.8827, 0.0409], ["Si", 0.8737, 0.6146, 0.0434], ["Si", 0.9777, 0.2636, 0.0003], ["Si", 0.2799, 0.9815, 0.996], ["Si", 0.0094, 0.7211, 0.0009], ["Si", 0.2249, 0.5176, 0.9994], ["Si", 0.5203, 0.2341, 0.994], ["Si", 0.7345, 0.0346, 0.0015], ["Si", 0.4871, 0.7771, 0.9983], ["Si", 0.7685, 0.468, 0.0013], ["O", 0.9022, 0.1821, 0.8012], ["O", 0.7935, 0.6481, 0.8299], ["O", 0.4068, 0.7195, 0.7386], ["O", 0.2011, 0.9942, 0.5446], ["Y", 0.6812, 0.7384, 0.647], ["O", 0.9325, 0.1936, 0.5281], ["Y", 0.0293, 0.277, 0.4755], ["O", 0.7034, 0.5181, 0.9598], ["O", 0.6045, 0.5018, 0.8065], ["O", 0.8165, 0.9978, 0.9615], ["Be", 0.9887, 0.5267, 0.7407], ["O", 0.6627, 0.5802, 0.5551], ["O", 0.8657, 0.8642, 0.6935], ["O", 0.1912, 0.7055, 0.6408], ["Y", 0.9576, 0.515, 0.8262], ["Y", 0.6141, 0.2947, 0.5979], ["Y", 0.9838, 0.2699, 0.7469], ["O", 0.9701, 0.9495, 0.7969], ["Y", 0.1177, 0.1093, 0.8375], ["O", 0.4593, 0.1601, 0.5978], ["O", 0.6251, 0.1268, 0.9808], ["O", 0.4637, 0.3057, 0.9541], ["Be", 0.7787, 0.9943, 0.5803], ["O", 0.5119, 0.1865, 0.8215], ["O", 0.7853, 0.837, 0.8872], ["Y", 0.7331, 0.4843, 0.4967], ["O", 0.6323, 0.1856, 0.7487], ["Y", 0.6587, 0.8341, 0.8331], ["O", 0.2245, 0.0403, 0.9541], ["O", 0.9638, 0.4782, 0.4626], ["O", 0.0193, 0.7784, 0.5436], ["O", 0.1207, 0.624, 0.9848], ["Be", 0.6979, 0.5206, 0.8448], ["O", 0.6643, 0.3252, 0.5325], ["O", 0.6961, 0.1148, 0.5809], ["O", 0.0947, 0.6491, 0.8453], ["O", 0.5596, 0.5218, 0.4649], ["Y", 0.9674, 0.349, 0.5727], ["O", 0.4388, 0.0315, 0.7569], ["O", 0.9773, 0.6823, 0.737], ["O", 0.0479, 0.0363, 0.4662], ["Y", 0.0265, 0.9717, 0.944], ["Y", 0.8111, 0.4373, 0.6768], ["O", 0.8583, 0.4675, 0.7591], ["O", 0.676, 0.0854, 0.6742], ["Y", 0.0253, 0.8332, 0.8509], ["O", 0.2698, 0.6411, 0.55], ["O", 0.8027, 0.9559, 0.5301], ["O", 0.1217, 0.3726, 0.6136], ["O", 0.9373, 0.7676, 0.9601], ["Be", 0.3492, 0.593, 0.7417], ["Y", 0.3719, 0.7605, 0.6712], ["Y", 0.2685, 0.0075, 0.483], ["O", 0.3896, 0.2701, 0.7521], ["O", 0.1408, 0.8194, 0.9102], ["O", 0.1617, 0.1904, 0.7764], ["O", 0.3726, 0.8823, 0.6139], ["Y", 0.9122, 0.324, 0.905], ["Y", 0.1562, 0.6163, 0.9088], ["O", 0.555, 0.7152, 0.9596], ["O", 0.9541, 0.5307, 0.9041], ["O", 0.8851, 0.8771, 0.4383], ["O", 0.3038, 0.237, 0.6696], ["Y", 0.1559, 0.5189, 0.6585], ["Y", 0.2761, 0.2841, 0.9103], ["Be", 0.4932, 0.1746, 0.7717], ["Y", 0.2135, 0.8084, 0.5821], ["Be", 0.6869, 0.215, 0.7014], ["O", 0.4276, 0.4067, 0.6028], ["O", 0.3101, 0.1336, 0.867], ["O", 0.3809, 0.8752, 0.9801], ["Be", 0.4505, 0.1078, 0.8552], ["O", 0.1068, 0.3869, 0.524], ["O", 0.9931, 0.019, 0.8823], ["O", 0.4665, 0.0099, 0.4716], ["O", 0.8378, 0.2448, 0.6982], ["O", 0.4566, 0.7875, 0.8333], ["Be", 0.7902, 0.5353, 0.5842], ["O", 0.0067, 0.4599, 0.6965], ["O", 0.2281, 0.9081, 0.7262], ["O", 0.2662, 0.4684, 0.9534], ["O", 0.3212, 0.5299, 0.6983], ["O", 0.1281, 0.6288, 0.4415], ["O", 0.0406, 0.0836, 0.7079], ["Be", 0.8739, 0.724, 0.7068], ["Y", 0.4938, 0.5358, 0.9357], ["Y", 0.0333, 0.891, 0.7359], ["O", 0.6459, 0.1293, 0.4401], ["O", 0.8233, 0.6494, 0.6108], ["O", 0.7378, 0.0224, 0.8258], ["Y", 0.4364, 0.364, 0.6953], ["O", 0.3569, 0.6637, 0.9009], ["Y", 0.9986, 0.9938, 0.5384], ["O", 0.2249, 0.2055, 0.4618], ["O", 0.0188, 0.2019, 0.9567], ["O", 0.701, 0.8771, 0.5979], ["O", 0.3407, 0.4188, 0.8667], ["Y", 0.2616, 0.3604, 0.8012], ["O", 0.0967, 0.2952, 0.8713], ["O", 0.5059, 0.6501, 0.6332], ["O", 0.6735, 0.8119, 0.7675], ["O", 0.6252, 0.3359, 0.6753], ["O", 0.7968, 0.4117, 0.8503], ["O", 0.8082, 0.2867, 0.4603], ["O", 0.8965, 0.5257, 0.5444], ["Y", 0.7129, 0.0281, 0.9013], ["Y", 0.3491, 0.8635, 0.7799], ["Y", 0.7949, 0.6568, 0.916], ["O", 0.7616, 0.2071, 0.8883], ["Y", 0.3414, 0.8701, 0.8881], ["O", 0.8747, 0.3683, 0.9833], ["Y", 0.4603, 0.581, 0.5738], ["O", 0.6152, 0.5741, 0.8835], ["O", 0.9182, 0.019, 0.6011], ["O", 0.5159, 0.9976, 0.8799], ["Y", 0.5431, 0.996, 0.6205], ["Y", 0.4404, 0.5817, 0.8387], ["O", 0.263, 0.818, 0.4634], ["O", 0.3382, 0.5315, 0.7833], ["Y", 0.6206, 0.9745, 0.7306], ["O", 0.3809, 0.3768, 0.4362], ["Be", 0.8682, 0.0447, 0.8086], ["Y", 0.7162, 0.6118, 0.7658], ["Y", 0.7292, 0.1482, 0.5132], ["Y", 0.2951, 0.2597, 0.603], ["Y", 0.0883, 0.589, 0.517], ["Y", 0.7078, 0.2445, 0.8203], ["O", 0.0821, 0.4407, 0.7762], ["O", 0.765, 0.632, 0.6982], ["O", 0.7711, 0.6972, 0.4771], ["O", 0.5474, 0.8731, 0.6782], ["Y", 0.2598, 0.1132, 0.723], ["O", 0.7979, 0.4036, 0.6092], ["Y", 0.8103, 0.7518, 0.5492], ["Y", 0.879, 0.0586, 0.6654], ["O", 0.2132, 0.9117, 0.8313]]}, "structure_after_r2scan": {"lattice_angstrom": [[10.88, 0.0, 0.0], [0.0, 10.88, 0.0], [0.0, 0.0, 32.187]], "sites_fractional": [["Si", 0.9852, 0.974, 0.4237], ["Si", 0.2814, 0.2682, 0.4207], ["Si", 0.0252, 0.5256, 0.4193], ["Si", 0.2269, 0.7344, 0.4235], ["Si", 0.5267, 0.0281, 0.4267], ["Si", 0.7376, 0.2321, 0.4175], ["Si", 0.4839, 0.4755, 0.4234], ["Si", 0.7844, 0.7589, 0.4322], ["Si", 0.1321, 0.3754, 0.3802], ["Si", 0.3858, 0.1243, 0.3798], ["Si", 0.1234, 0.871, 0.3793], ["Si", 0.3761, 0.6249, 0.3841], ["Si", 0.623, 0.3738, 0.3788], ["Si", 0.8804, 0.1186, 0.3799], ["Si", 0.6296, 0.8678, 0.3895], ["Si", 0.8769, 0.6297, 0.3808], ["Si", 0.0021, 0.2504, 0.3386], ["Si", 0.2517, 0.0003, 0.3389], ["Si", 0.9984, 0.7506, 0.3366], ["Si", 0.2545, 0.5041, 0.3383], ["Si", 0.5017, 0.2503, 0.336], ["Si", 0.7468, 0.9928, 0.3402], ["Si", 0.5023, 0.7517, 0.3416], ["Si", 0.7516, 0.5012, 0.3387], ["Si", 0.125, 0.125, 0.2958], ["Si", 0.375, 0.375, 0.2958], ["Si", 0.125, 0.625, 0.2958], ["Si", 0.375, 0.875, 0.2958], ["Si", 0.625, 0.125, 0.2958], ["Si", 0.875, 0.375, 0.2958], ["Si", 0.625, 0.625, 0.2958], ["Si", 0.875, 0.875, 0.2958], ["Si", 0.0, 0.0, 0.2535], ["Si", 0.25, 0.25, 0.2535], ["Si", 0.0, 0.5, 0.2535], ["Si", 0.25, 0.75, 0.2535], ["Si", 0.5, 0.0, 0.2535], ["Si", 0.75, 0.25, 0.2535], ["Si", 0.5, 0.5, 0.2535], ["Si", 0.75, 0.75, 0.2535], ["Si", 0.125, 0.375, 0.2113], ["Si", 0.375, 0.125, 0.2113], ["Si", 0.125, 0.875, 0.2113], ["Si", 0.375, 0.625, 0.2113], ["Si", 0.625, 0.375, 0.2113], ["Si", 0.875, 0.125, 0.2113], ["Si", 0.625, 0.875, 0.2113], ["Si", 0.875, 0.625, 0.2113], ["Si", 0.0, 0.25, 0.169], ["Si", 0.25, 0.0, 0.169], ["Si", 0.0, 0.75, 0.169], ["Si", 0.25, 0.5, 0.169], ["Si", 0.5, 0.25, 0.169], ["Si", 0.75, 0.0, 0.169], ["Si", 0.5, 0.75, 0.169], ["Si", 0.75, 0.5, 0.169], ["Si", 0.125, 0.125, 0.1268], ["Si", 0.375, 0.375, 0.1268], ["Si", 0.125, 0.625, 0.1268], ["Si", 0.375, 0.875, 0.1268], ["Si", 0.625, 0.125, 0.1268], ["Si", 0.875, 0.375, 0.1268], ["Si", 0.625, 0.625, 0.1268], ["Si", 0.875, 0.875, 0.1268], ["Si", 0.001, 0.9994, 0.0834], ["Si", 0.2512, 0.2484, 0.0826], ["Si", 0.9983, 0.4993, 0.0852], ["Si", 0.2464, 0.7524, 0.0838], ["Si", 0.4993, 0.0028, 0.0839], ["Si", 0.7466, 0.254, 0.0863], ["Si", 0.4975, 0.5015, 0.0829], ["Si", 0.7474, 0.7519, 0.083], ["Si", 0.1219, 0.3752, 0.042], ["Si", 0.3767, 0.1246, 0.0386], ["Si", 0.1239, 0.8754, 0.0384], ["Si", 0.3712, 0.6297, 0.0406], ["Si", 0.6198, 0.3688, 0.0417], ["Si", 0.8732, 0.1328, 0.0452], ["Si", 0.6258, 0.8834, 0.0403], ["Si", 0.8684, 0.6169, 0.0425], ["Si", 0.9804, 0.2658, 0.0004], ["Si", 0.2774, 0.9792, 0.9951], ["Si", 0.0038, 0.7264, 0.0007], ["Si", 0.2195, 0.5233, 0.0007], ["Si", 0.5138, 0.2362, 0.9946], ["Si", 0.7317, 0.0388, 0.0012], ["Si", 0.4834, 0.7737, 0.9995], ["Si", 0.7648, 0.4685, 0.0004], ["O", 0.8945, 0.1848, 0.8027], ["O", 0.8004, 0.6639, 0.8365], ["O", 0.387, 0.729, 0.7409], ["O", 0.1952, 0.9792, 0.5452], ["Y", 0.6842, 0.7374, 0.6504], ["O", 0.9211, 0.182, 0.5253], ["Y", 0.0224, 0.2672, 0.4742], ["O", 0.7064, 0.5078, 0.9562], ["O", 0.6073, 0.5335, 0.8055], ["O", 0.8111, 0.0086, 0.9601], ["Be", 0.9901, 0.5289, 0.7441], ["O", 0.6544, 0.5773, 0.5553], ["O", 0.869, 0.8602, 0.69], ["O", 0.195, 0.6912, 0.6401], ["Y", 0.9683, 0.5043, 0.8307], ["Y", 0.5995, 0.282, 0.5988], ["Y", 0.9738, 0.2795, 0.747], ["O", 0.9556, 0.9526, 0.7974], ["Y", 0.093, 0.125, 0.8365], ["O", 0.4346, 0.1474, 0.6076], ["O", 0.6187, 0.1285, 0.9805], ["O", 0.4553, 0.3085, 0.9551], ["Be", 0.7693, 0.9878, 0.5787], ["O", 0.5005, 0.2022, 0.8197], ["O", 0.7253, 0.8465, 0.8953], ["Y", 0.7216, 0.4755, 0.497], ["O", 0.6271, 0.1881, 0.7472], ["Y", 0.6532, 0.8409, 0.8329], ["O", 0.2223, 0.0334, 0.9521], ["O", 0.9674, 0.4695, 0.4617], ["O", 0.0117, 0.767, 0.5449], ["O", 0.1157, 0.6291, 0.9855], ["Be", 0.6945, 0.5331, 0.8456], ["O", 0.6563, 0.3141, 0.5326], ["O", 0.668, 0.0962, 0.5769], ["O", 0.1019, 0.6483, 0.845], ["O", 0.556, 0.5197, 0.4636], ["Y", 0.9528, 0.333, 0.5716], ["O", 0.4323, 0.0398, 0.7555], ["O", 0.9728, 0.6873, 0.7403], ["O", 0.0466, 0.029, 0.4665], ["Y", 0.018, 0.975, 0.9426], ["Y", 0.8027, 0.4427, 0.672], ["O", 0.8655, 0.4697, 0.7658], ["O", 0.6751, 0.0855, 0.6731], ["Y", 0.0341, 0.8343, 0.8485], ["O", 0.2545, 0.6203, 0.5491], ["O", 0.797, 0.9452, 0.5299], ["O", 0.1021, 0.3689, 0.6131], ["O", 0.9325, 0.7762, 0.96], ["Be", 0.3421, 0.5976, 0.7446], ["Y", 0.374, 0.7356, 0.6719], ["Y", 0.2648, 0.0025, 0.4836], ["O", 0.3839, 0.272, 0.7496], ["O", 0.1338, 0.822, 0.9097], ["O", 0.1518, 0.1969, 0.7754], ["O", 0.4019, 0.8106, 0.5979], ["Y", 0.8901, 0.3403, 0.9088], ["Y", 0.1528, 0.621, 0.9097], ["O", 0.5508, 0.7009, 0.963], ["O", 0.9507, 0.5403, 0.9059], ["O", 0.8825, 0.8735, 0.4388], ["O", 0.2786, 0.2791, 0.6701], ["Y", 0.1524, 0.5024, 0.6608], ["Y", 0.2529, 0.2976, 0.9106], ["Be", 0.4892, 0.1808, 0.7696], ["Y", 0.2071, 0.7867, 0.5795], ["Be", 0.6827, 0.2181, 0.7], ["O", 0.4252, 0.4059, 0.5984], ["O", 0.2867, 0.1737, 0.8593], ["O", 0.381, 0.8742, 0.9797], ["Be", 0.4272, 0.1326, 0.8537], ["O", 0.0969, 0.3703, 0.5246], ["O", 0.9856, 0.0156, 0.8809], ["O", 0.4634, 0.0098, 0.4715], ["O", 0.8315, 0.2527, 0.697], ["O", 0.4507, 0.8019, 0.834], ["Be", 0.7771, 0.522, 0.5835], ["O", 0.9967, 0.4642, 0.6983], ["O", 0.2151, 0.9259, 0.7287], ["O", 0.2602, 0.4744, 0.9545], ["O", 0.3172, 0.54, 0.7002], ["O", 0.1268, 0.6255, 0.4408], ["O", 0.0306, 0.0915, 0.7073], ["Be", 0.8799, 0.7234, 0.706], ["Y", 0.4837, 0.5301, 0.9343], ["Y", 0.0235, 0.9008, 0.7363], ["O", 0.6423, 0.1265, 0.4387], ["O", 0.8114, 0.6263, 0.6144], ["O", 0.7258, 0.0306, 0.8301], ["Y", 0.435, 0.3769, 0.6959], ["O", 0.3536, 0.6734, 0.9021], ["Y", 0.9919, 0.9853, 0.5377], ["O", 0.2205, 0.2008, 0.4609], ["O", 0.0255, 0.2126, 0.9557], ["O", 0.7051, 0.8663, 0.5985], ["O", 0.3357, 0.4328, 0.8708], ["Y", 0.2686, 0.3545, 0.8029], ["O", 0.0709, 0.3177, 0.8699], ["O", 0.5189, 0.6224, 0.6429], ["O", 0.6754, 0.8248, 0.7657], ["O", 0.6184, 0.3348, 0.6733], ["O", 0.7878, 0.4207, 0.8516], ["O", 0.7999, 0.2869, 0.4598], ["O", 0.8854, 0.5155, 0.5446], ["Y", 0.6783, 0.0417, 0.9051], ["Y", 0.3397, 0.8794, 0.7807], ["Y", 0.7807, 0.6661, 0.9155], ["O", 0.7462, 0.2161, 0.8901], ["Y", 0.3337, 0.8769, 0.8905], ["O", 0.8728, 0.3672, 0.985], ["Y", 0.4577, 0.5977, 0.5783], ["O", 0.6059, 0.577, 0.8834], ["O", 0.9053, 0.032, 0.5989], ["O", 0.4801, 0.0284, 0.8827], ["Y", 0.5284, 0.9738, 0.6131], ["Y", 0.4359, 0.595, 0.839], ["O", 0.2628, 0.8144, 0.4634], ["O", 0.3457, 0.5247, 0.7839], ["Y", 0.6072, 0.979, 0.7274], ["O", 0.3782, 0.3733, 0.4365], ["Be", 0.8553, 0.0473, 0.8109], ["Y", 0.7401, 0.6277, 0.769], ["Y", 0.7194, 0.1396, 0.5113], ["Y", 0.2841, 0.2722, 0.6022], ["Y", 0.0791, 0.5717, 0.5171], ["Y", 0.7016, 0.2488, 0.8228], ["O", 0.0883, 0.4442, 0.7763], ["O", 0.7699, 0.6314, 0.7003], ["O", 0.7695, 0.6912, 0.4769], ["O", 0.5306, 0.8743, 0.6741], ["Y", 0.2474, 0.1275, 0.7216], ["O", 0.7834, 0.387, 0.6066], ["Y", 0.8049, 0.7405, 0.5496], ["Y", 0.8731, 0.0629, 0.6642], ["O", 0.2075, 0.9257, 0.8324]]}, "definitions": "The barrier for holes is the channel's valence edge less the insulator's, and that for electrons is the insulator's conduction edge less the channel's. By our own rule, the glass's valence edge passes over one filled level for every 20 anions, which in oxides usually puts it 0.2 to 0.7 eV under the highest, and with nitrogen can put it further. Its conduction edge passes over up to as many empty levels that are spread over fewer than ten atoms.", "run_times": ["r²SCAN and HSE06 on the channel's crystal in our DFT code (8 atoms): 26 s on 16 vCPUs (Intel Xeon).", "melt, quench and vibrations of the glass with PET-MAD, 6 runs (108 atoms): 1,020 to 1,304 s each on 4 vCPUs (Intel Xeon).", "r²SCAN relaxation of the glass in our DFT code, 6 runs (108 atoms): 261 to 373 s each on 16 vCPUs (Intel Xeon).", "levels of the glass in our DFT code, once with HSE06 and twice with dielectric-dependent PBE0, 6 runs (108 atoms): 363 to 672 s each on 16 vCPUs (AMD EPYC, Intel Xeon).", "melt and quench of the insulator on the channel with PET-MAD, 10 runs (224 atoms): 457 to 1,661 s each on 16 vCPUs (AMD EPYC, Intel Xeon).", "r²SCAN relaxation of the stack in our DFT code, 10 runs (224 atoms): 122 to 315 s each on 16 vCPUs (AMD EPYC, Intel Xeon)."]}